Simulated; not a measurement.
{"formula": "CaAl2Si2O7(OH)2·H2O", "space_group": "Cmcm", "property": "the elastic constants, and the bulk, shear and Young's moduli", "method": {"name": "small strains, starting from the crystal as relaxed in RPBE", "program": "our DFT code", "run_in": "RPBE", "as_run": ["Our DFT code strained the relaxed crystal, in RPBE."], "in_general": "The cell is strained slightly along each independent direction, its atoms are relaxed, and the elastic constants are read from the stresses, in the ground state's own method and magnetic order. The moduli are Hill's means for a dense polycrystal at 0 K. They say how a perfect crystal gives at first, and nothing of when it yields or breaks. Our DFT code, VASP or ABINIT gives the forces and stresses, and our own scripts fit the constants to them. Outside our DFT code they also relax the atoms, and they correct VASP's stress for its cutoff."}, "notes": ["Our DFT code strained the relaxed crystal, in RPBE."], "caution": "Some of these results are doubtful; see the notes after them.", "structure": {"cell": {"a": 5.971, "b": 9.037, "c": 13.371}, "sites": [["Ca", "4c", 0, 0.1627, 0.25], ["Al", "8d", 0.25, 0.25, 0], ["H", "8f", 0, 0.0393, 0.5619], ["H", "8f", 0, 0.1627, 0.6892], ["Si", "8f", 0, 0.4818, 0.6323], ["O", "4c", 0, 0.4534, 0.25], ["O", "4c", 0, 0.8976, 0.25], ["O", "8f", 0, 0.1457, 0.5518], ["O", "8f", 0, 0.3602, 0.0667], ["O", "16h", 0.2275, 0.3826, 0.6146]], "relaxed_in": "RPBE", "starting_structure": "a measured one from the Crystallography Open Database"}, "values": {"bulk_modulus_in_GPa": null, "shear_modulus_in_GPa": null, "Young's_modulus_in_GPa": null}, "notes_on_the_results": {"notes": ["Stiffness: a strain of about 1% moves atoms by up to 0.23 Å, too far for the stresses to be taken as linear in it, so there are no reliable elastic constants. The crystal is very soft along that motion, or unstable. Atoms of the site O2 move furthest, one of them roughly along a, under the strain ε₃ = −1%, ε₆ = +1.5% (x along a and y in the plane of a and b).", "A linear fit to the stresses all the same gives, in GPa, C₁₁ = 195, C₁₂ = 47.4, C₁₃ = 49.1, C₂₂ = 185, C₂₃ = 59.3, C₃₃ = 246, C₄₄ = 51.3, C₅₅ = 50.1, C₆₆ = −21.1 (atoms relaxed under strains of about 1%, x along a and y in the plane of a and b). By those the crystal would be mechanically unstable. These numbers may be far off, and don't count as results."]}, "run_times": {"this_calculation": ["Our DFT code, RPBE relaxation in a fixed cell for the elastic constants, 6 runs (38 atoms, 64 k-points): from 14 s (6 steps) to 2.0 min (7 steps) on 16 vCPUs, summing to 4.1 min."]}}